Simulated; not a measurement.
{"formula": "Rb2TaBr6", "space_group": "Fm-3m", "property": "band gap and magnetic moments under pressure", "method": {"name": "r²SCAN+rVV10, from cells of slightly less and more volume with the shape and atoms relaxed, at 0 K", "program": "dft", "known_error": "In our tests of r²SCAN on nine mostly stiff crystals without moments, the gap's dE/d ln V was on average 1.0 eV from the measured one and its dE/dP 7 meV per GPa, though a soft crystal's error per GPa can be many times that, and those tests say nothing of a magnet's slopes."}, "notes": ["The values leave out spin–orbit coupling.", "The remaining notes are on the crystal's structure and ground state.", "Without a U, the gap in r²SCAN+rVV10 of a compound with moments on an open d shell can be several times too narrow.", "r²SCAN+rVV10 can choose the wrong magnetic order, or give one to a crystal that really has none."], "caution": "Some of these results are doubtful; see the notes after them.", "values": {"gap_slope_with_pressure_meV_per_GPa": -71.4, "gap_slope_with_log_volume_eV": 1.25, "least_direct_gap_slope_with_log_volume_eV": 0.39, "log_moment_slope_with_log_volume": 0.04, "hydrostatic_bulk_modulus_GPa": 17.5}, "structure": {"cell": {"a": 10.48}, "sites": [["Rb", "8c", 0.25, 0.25, 0.25], ["Ta", "4a", 0, 0, 0], ["Br", "24e", 0.2448, 0, 0]], "relaxed_in": "r²SCAN+rVV10", "starting_structure": "a calculated one, made by putting other elements into a structure from the Materials Project or the Crystallography Open Database and relaxing it with the learned potential PET-OMat"}, "ground_state": {"method": "r²SCAN+rVV10", "program": "dft", "energy_above_hull_meV_per_atom": 0, "band_gap_eV": 0.22, "magnetic_order": "ferromagnetic"}, "notes_on_the_results": {"notes": ["With 1% less and more volume (steps of 0.01 in ln V), and the shape and atoms relaxed, in the same magnetic order, the pressure changes by +0.18 and −0.17 GPa, which is a bulk modulus of 17.5 GPa.", "The r²SCAN+rVV10 gap changes by −13 meV when squeezed and by +12 meV when stretched, so dE/d ln V is 1.25 eV and dE/dP is −71.4 meV per GPa.", "The least direct gap changes by −4 meV when squeezed and by +4 meV when stretched, so its dE/d ln V is 0.39 eV and its dE/dP is −22.2 meV per GPa.", "The integral of the spin density's size, which is 0.13 μB per atom, changes by −0.04% when squeezed and by +0.04% when stretched, so d ln m/d ln V is 0.04. The net moment doesn't change.", "A slope of under 1 eV in the volume is within the method's error, so even its sign is unsure.", "The remaining notes are on the crystal's structure and ground state.", "A distortion to a lower symmetry strains the crystal by up to 0.9% and shifts atoms by up to 0.01 Å, which is averaged out in the structure that is given.", "The ground state leaves out spin–orbit coupling, which is strong on Ta, and can change or remove the moments, and with them the order and any gap."]}, "run_times": {"this_property": ["r²SCAN+rVV10 relaxation in a fixed cell, 5 runs (9 atoms, 5×5×5 k-mesh, spin-polarised): from 6 s (1 step) to 14 s (3 steps) on 16 vCPUs, summing to 49 s.", "r²SCAN+rVV10 single point with band energies, 3 runs (9 atoms, 5×5×5 k-mesh, bands at 63 k-points, spin-polarised): 16 to 22 s each on 16 vCPUs (Intel Xeon), summing to 54 s.", "Together these used 27 vCPU-minutes."]}}